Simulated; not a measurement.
{"formula": "CoAuZn5", "space_group": "P4/mmm", "property": "orbital make-up of the electronic states", "method": {"name": "r²SCAN, with Löwdin's projections of the states", "program": "our DFT code", "known_error": "In our tests on 61 crystals, our DFT code and VASP agreed within 0.05 eV on a centre and 1 point on a share nine times in ten, but another choice of orbitals often changes a share by 10 to 60% of itself, and typically moves a centre by 0.1 eV, or by 0.3 for an early metal's d and 0.7 for a metal's p."}, "notes": ["Our DFT code projects the states on free atoms' orbitals, made orthogonal by Löwdin's method, and our own script averages over energy, so counts and shares are approximate.", "A shell's centre is the mean energy of the middle 80% of its filled states, over all its element's atoms, and its marks are the means around their 10% and 90% points. Its count includes its share of the bonds, so a formally empty shell has one too.", "In our tests against measurement (in arXiv:1505.05245 and arXiv:2007.11150), r²SCAN put the d states of Zn and Cd 1.6 to 3.2 eV too high.", "Energies are from the Fermi level, and states are counted down to −12 eV, or −17 for Zn 3d. A shell may have gaps between its marks, so its centre is a mean and needn't be a level. Weight in a distant band can pull a mark far out, and the centre too.", "Densities of states are of both spins, and are converged to about 5%, except beside narrow peaks and in dips. Those at the Fermi level are averaged over about 0.1 eV, so beside a steep edge they take in its tail.", "These states are calculated without spin–orbit coupling, which would split Au 5d.", "The remaining notes are on the crystal's structure and ground state.", "r²SCAN puts the magnetic metals Cr, Fe and Co too low in energy beside many of their compounds, so one that has been made can seem unstable, most of all where that element is among its competing phases.", "r²SCAN can give a metal moments that are too large, or that the real one lacks, and can choose the wrong order."], "caution": "Some of these results are doubtful; see the notes after them.", "values": {"filled_shells": {"Co 3d": {"electrons_per_atom": 8.0, "centre_eV": -2.31, "lower_mark_eV": -3.9, "upper_mark_eV": -1.0}, "Au 5d": {"electrons_per_atom": 9.8, "centre_eV": -4.88, "lower_mark_eV": -6.8, "upper_mark_eV": -3.8}, "Zn 3d": {"electrons_per_atom": 10.0, "centre_eV": -7.77, "lower_mark_eV": -8.4, "upper_mark_eV": -7.1}}, "states_at_the_fermi_level_per_eV_per_atom": 0.36, "mean_states_per_eV_per_atom_in_ranges_from_the_fermi_level": {"−1.5 to 0 eV": 0.41, "−0.3 to 0 eV": 0.3, "0 to 0.3 eV": 0.37, "0 to 1.5 eV": 0.34}, "shares_at_the_fermi_level_percent": {"Co 3d": 30, "Au 5d": 2, "Zn 3d": 1, "the rest": 67}, "states_at_the_fermi_level_per_eV_per_atom_of_its_element": {"Co 3d": 0.75, "Au 5d": 0.046, "Zn 3d": 0.007}}, "structure": {"cell": {"a": 3.644, "c": 7.758}, "sites": [["Co", "1a", 0, 0, 0], ["Au", "1d", 0.5, 0.5, 0.5], ["Zn", "1c", 0.5, 0.5, 0], ["Zn", "4i", 0, 0.5, 0.251]], "relaxed_in": "r²SCAN", "starting_structure": "a calculated one from the Alexandria database"}, "ground_state": {"method": "r²SCAN", "program": "our DFT code", "energy_above_hull_meV_per_atom": 79, "magnetic_order": "antiferromagnetic"}, "notes_on_the_results": {"notes": ["Within 1.5 eV of the Fermi level the density of states, per eV and atom and averaged over about 0.1 eV, is highest (0.76) at −1.35 eV. Within 1.5 eV of the Fermi level it is lowest (0.23) at −0.30 eV.", "The rest of the states lies in shells that aren't named, such as most elements' outer s, or in no orbital, as between the atoms. At the Fermi level it is so large that the named shells are a poor description. Most metals' empty p shells aren't projected on, so their neighbours' counts and shares take in part of that weight."]}, "run_times": {"this_property": ["Our DFT code, r²SCAN single point with density of states (14 atoms, 300 k-points, 1,620-point k-mesh for the density of states, spin-polarised): 35 s on 16 vCPUs (AMD EPYC)."]}}